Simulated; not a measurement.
{"formula": "Ag6Au3Sn", "space_group": "P2_1/m", "property": "Mössbauer parameters", "of": {"nucleus": "197Au"}, "method": {"name": "r²SCAN", "program": "dft", "known_error": "Those of linear gold(I) were 11 to 38% too small, and those of square-planar gold(III) up to 1.9 mm/s off, most of all where the measured one is near zero."}, "notes": ["Spin–orbit coupling is left out, which can move the gradients at and beside Au and Sn. In our tests it moved some heavy elements' by next to nothing, and Bi's in Bi₂Se₃ by over half.", "Where the asymmetry is near 1, the signs and Vzz's axis say little."], "caution": "Some of these results are doubtful; see the notes after them.", "structure": {"cell": {"a": 9.282, "b": 4.172, "c": 9.305, "beta": 90.11}, "sites": [["Ag", "2e", 0.0029, 0.25, 0.259], ["Ag", "2e", 0.2013, 0.25, 0.6417], ["Ag", "2e", 0.404, 0.25, 0.0505], ["Ag", "2e", 0.5989, 0.25, 0.4524], ["Ag", "2e", 0.6924, 0.25, 0.1584], ["Ag", "2e", 0.7946, 0.25, 0.8464], ["Au", "2e", 0.3037, 0.25, 0.3501], ["Au", "2e", 0.5001, 0.25, 0.7483], ["Au", "2e", 0.8973, 0.25, 0.5494], ["Sn", "2e", 0.1115, 0.25, 0.9413]], "relaxed_in": "r²SCAN", "starting_structure": "a calculated one from the Alexandria database"}, "values": {"sites": {"Au1": {"isomer_shift_mm_per_s": null, "quadrupole_splitting_mm_per_s": 0.58, "Vzz_1e21_V_per_m2": 5.49, "asymmetry": 0.01, "Vzz_axis": "at 45° to its shortest bond (to Ag)"}, "Au2": {"isomer_shift_mm_per_s": null, "quadrupole_splitting_mm_per_s": 0.31, "Vzz_1e21_V_per_m2": 2.59, "asymmetry": 0.9, "Vzz_axis": "at 63° to its shortest bond (to Ag)"}, "Au3": {"isomer_shift_mm_per_s": null, "quadrupole_splitting_mm_per_s": 0.62, "Vzz_1e21_V_per_m2": 5.85, "asymmetry": 0.03, "Vzz_axis": "at 51° to its shortest bond (to Ag)"}}}, "ground_state": {"method": "r²SCAN", "program": "dft", "energy_above_hull_meV_per_atom": 50, "magnetic_order": "none"}, "notes_on_the_results": {"notes": ["The parameters are for atoms at rest. Velocities are for the γ ray of 77.3 keV. The splitting has the sign of eQVzz, for the ground level's tabulated quadrupole moment Q of +547 mb (Stone, IAEA, INDC(NDS)-0833, 2021). A site's number counts its element's sites in the structure's order.", "At Au1 the isomer shift comes out as +0.71 mm/s.", "At Au2 the isomer shift comes out as +0.92 mm/s.", "At Au2, a coarser mesh of k-points changes the quadrupole splitting by 0.03 mm/s.", "At Au3 the isomer shift comes out as +0.52 mm/s.", "By Löwdin's projections in the DFT code, Au1's d orbitals hold 9.80 electrons, and dxy + dx²−y² − (dxz + dyz)/2 − dz² is −0.01, with z along the axis of Vzz; Au2's d orbitals hold 9.80 electrons, and dxy + dx²−y² − (dxz + dyz)/2 − dz² is −0.01, with z along the axis of Vzz; Au3's d orbitals hold 9.80 electrons, and dxy + dx²−y² − (dxz + dyz)/2 − dz² is 0.00, with z along the axis of Vzz. These counts move charge from anions to cations, so they compare only between sites with like neighbours, and to about 0.03 electron. A positive imbalance makes Vzz more positive, but uneven p orbitals, which aren't counted, often outweigh it.", "The isomer shift is against a source in Pt, from the density at the nucleus by a straight line that is fitted to the measured shifts of 12 sites. It misses those by nearly a fifth of their range, so the shift isn't given as a value."]}, "run_times": {"this_property": ["r²SCAN single point with electric field gradients (20 atoms, 500 k-points): 72 s on 16 vCPUs (Intel Xeon).", "r²SCAN single point with electric field gradients on a coarser k-mesh as a check (20 atoms, 252 k-points): 69 s on 16 vCPUs (Intel Xeon).", "r²SCAN single point (20 atoms, 252 k-points): 1.9 min on 16 vCPUs (Intel Xeon).", "Together these used 68 vCPU-minutes."]}}